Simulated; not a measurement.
{"formula": "NpGeBr6", "space_group": "C2/m", "property": "altermagnetism and spin splitting", "method": {"name": "r²SCAN+rVV10", "program": "dft", "known_error": "Its classing of a given order agreed with a second analysis for all 137 antiferromagnets in our tests, so it is as sure as the calculated order and structure."}, "notes": ["These values belong to the calculated collinear order, which may well not be the real one, and another order would have others.", "The values leave out spin–orbit coupling.", "The remaining notes are on the crystal's structure and ground state.", "A partly filled 5f shell has several states in r²SCAN, and a calculation can end in one that is up to 0.1 eV per atom above the lowest, with another gap and another ranking of the magnetic orders.", "The moments on neptunium are the spins alone, without the orbital moment, which opposes the spin and is usually as large or larger. The real moments on neptunium, and their order, may be quite different, or they may vanish.", "r²SCAN puts the filled 5f levels of neptunium too high and the empty ones too low, so the real gap may be much wider than r²SCAN's, as it was by 1.5 to 2 eV in our tests of three dioxides.", "r²SCAN+rVV10 can choose the wrong magnetic order, or give one to a crystal that really has none."], "structure": {"cell": {"a": 6.865, "b": 11.579, "c": 6.859, "beta": 107.25}, "sites": [["Np", "2a", 0, 0, 0], ["Ge", "2d", 0, 0.5, 0.5], ["Br", "4i", 0.2509, 0, 0.7538], ["Br", "8j", 0.2478, 0.163, 0.2511]], "relaxed_in": "r²SCAN+rVV10", "starting_structure": "a calculated one from the Alexandria database"}, "values": {"is_altermagnet": false, "largest_spin_moment_within_a_sphere_μB": 2.99}, "ground_state": {"method": "r²SCAN+rVV10", "program": "dft", "energy_above_hull_meV_per_atom": 83, "magnetic_order": "antiferromagnetic"}, "notes_on_the_results": {"notes": ["In the calculated order, spins are parallel out to 6.73 Å, and opposed in half of the Np–Np pairs at 6.86 Å and in all at 8.14 Å. The real crystal's pattern can be another.", "It isn't an altermagnet, since a translation takes one spin's atoms to the other's, which makes the two spins' bands the same at every k-point. None of the orders that were searched is one."]}}